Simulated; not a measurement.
{"formula": "CrCoRh2", "space_group": "Pmmm", "property": "electric field gradients and quadrupole couplings", "method": {"name": "r²SCAN", "program": "dft", "known_error": "In our tests on 74 crystals, none a known magnet or with a U, 83 quadrupole couplings lay typically 10% from the measured ones, but small ones can be far off, and in four salts with nearly degenerate d orbitals Fe's Mössbauer splittings were mostly 1.6 to 3 times too large."}, "notes": ["The gradients are for atoms at rest. Vzz is the tensor's principal value of largest size. A coupling is the size of eQVzz/h, for the isotope's tabulated quadrupole moment Q (Stone, IAEA, INDC(NDS)-0833, 2021).", "The gradients are those of the magnetic state, whose order, uneven filling of the orbitals or slight distortion can give a site a gradient or an asymmetry that the structure's symmetry forbids. Where it makes a site's atoms differ, the largest is given. An NQR line leaves out the hyperfine field of that order, which would split it.", "The remaining notes are on the crystal's structure and ground state.", "r²SCAN puts the magnetic metals Cr, Fe and Co too low in energy beside many of their compounds, so one that has been made can seem unstable, most of all where that element is among its competing phases.", "r²SCAN can give a metal moments that are too large, or that the real one lacks, and can choose the wrong order."], "caution": "Some of these results are doubtful; see the notes after them.", "values": {"sites": {"Cr": {"Vzz_1e21_V_per_m2": -1.79, "asymmetry": 0.53, "isotope": "53Cr", "quadrupole_coupling_size_MHz": 6.49, "highest_NQR_line_MHz": 3.4}, "Co": {"Vzz_1e21_V_per_m2": 1.32, "asymmetry": 0.31, "Vzz_axis": "along b", "isotope": "59Co", "quadrupole_coupling_size_MHz": 13.4, "highest_NQR_line_MHz": 2.85}, "Rh": {"Vzz_1e21_V_per_m2": 2.66, "asymmetry": 0.37}}}, "structure": {"cell": {"a": 2.735, "b": 3.533, "c": 5.423}, "sites": [["Cr", "1a", 0, 0, 0], ["Co", "1c", 0, 0, 0.5], ["Rh", "2t", 0.5, 0.5, 0.2523]], "relaxed_in": "r²SCAN", "starting_structure": "a calculated one from the Alexandria database"}, "ground_state": {"method": "r²SCAN", "program": "dft", "energy_above_hull_meV_per_atom": 62, "magnetic_order": "antiferromagnetic"}, "notes_on_the_results": {"notes": ["By Löwdin's projections, Co's d orbitals hold 7.56 electrons, and dxy + dx²−y² − (dxz + dyz)/2 − dz² is +0.08, with z along the axis of Vzz. These counts move charge from anions to cations, so they compare only between sites with like neighbours, and to about 0.03 electron. A positive imbalance makes Vzz more positive, but uneven p orbitals, which aren't counted, often outweigh it.", "At Cr and Rh, a coarser mesh of k-points may change the gradient by up to a quarter, or by 0.04 × 10²¹ V/m² where it is small."]}, "run_times": {"this_property": ["r²SCAN single point with electric field gradients, 2 runs (8 atoms, spin-polarised): 32 s (1,764 k-points) and 64 s (3,888 k-points) on 16 vCPUs (Intel Xeon).", "r²SCAN single point (8 atoms, 810 k-points, spin-polarised): 26 s on 16 vCPUs (Intel Xeon).", "Together these used 33 vCPU-minutes."]}}